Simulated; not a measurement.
{"material": "amorphous SiO₂/largely crystalline HfO₂ with an oxide layer of 50% Sc and 50% Y", "family": "dipole layers between amorphous silica and largely crystalline hafnia", "design": {"dopant": "Y", "codopant": "Sc", "share": 50}, "added_cations_1e14_per_cm2": {"Sc": 3.63, "Y": 3.63}, "method": "Learned potentials made this structure. NEP89 quenched the two films, and PET-MAD relaxed them, and then, with every mass set to 25 u, melted the middle of the stack at 5000 K, held it at 3200 K for 4.5 ps, cooled it to 1400 K in 9 ps and then to 100 K, and relaxed it. r²SCAN at 500 eV (PAW, Γ point, dipole correction) then relaxed it for up to 12 steps, towards 0.12 eV/Å. Atoms tagged 0 stayed where the potentials put them, and those tagged 2 moved as one body. The undoped stacks' and crystalline oxides' values were calculated beforehand in the DFT code, with the same PAW files. A threshold shift is the vacuum step of a blank, which is the same stack with a layer of HfO₂, less this stack's.", "check_against_measurements": "This method missed its check: for six elements, differences between mean shifts were 0.32 V off, where 0.25 was allowed and predicting no change gives 0.44. That supports a large change's direction, and not its size. The other quantities are unchecked. Measured with Sc alone, in other stacks: −0.05 V for a whole film of its oxide, with fixed charge taken out (Adachi et al., ECS Transactions 11(4), 157, 2007). Measured with Y alone, in other stacks: −0.14 V for 0.1 nm of its oxide, and −0.22 V for 0.7 nm (Zheng et al., IEEE Transactions on Electron Devices, 2022).", "limits": "There is no silicon channel, gate metal or fixed charge, and the layer was put at the interface by hand. The potentials have no explicit long-range electrostatics. PET-MAD's energies favour large dipoles more than r²SCAN's do, so it probably exaggerates differences between layers. The slab's free faces can set its gap. The melt's height is fixed by an assumed volume for each oxide, which the added thickness mostly repeats.", "note": "This is one small glass. Its step scatters from glass to glass by 0.6 to 1.2 V, depending on the layer, so only the mean of many is a prediction. A state's shares are as the DFT code divides it among the atoms, and another division would give other shares.", "zero_of_the_shifts": "The blank only adds HfO₂ to HfO₂, which should shift nothing, yet its vacuum step lies 0.26 ± 0.05 V from that of the stack with no layer, for an unknown cause. So the zero of these shifts is unsure by about that much, and those from the blank were mostly more negative than the measured ones.", "threshold_shift_of_all_cells_V": {"mean": -0.287, "standard_error": 0.081, "cells": 128, "mean_from_the_stack_with_no_layer": -0.023}, "r2SCAN": {"vacuum_step_hafnia_less_silica_eV": -2.727, "slab_gap_eV": 3.514, "highest_filled_state_shares": {"Si": 0.03, "O": 0.95, "Hf": 0.0, "Sc": 0.01, "Y": 0.01}, "lowest_empty_state_shares": {"Si": 0.0, "O": 0.4, "Hf": 0.59, "Sc": 0.0, "Y": 0.0}, "threshold_shift_V": 0.875, "largest_force_left_eV_per_angstrom": 0.064, "dopants": {"Sc": {"effective_coordination_number": 3.77, "oxygen_bond_angstrom": 2.012, "share_of_its_oxygens_on_Si": 0.57, "share_of_its_oxygens_on_Hf": 0.21}, "Y": {"effective_coordination_number": 4.91, "oxygen_bond_angstrom": 2.234, "share_of_its_oxygens_on_Si": 0.35, "share_of_its_oxygens_on_Hf": 0.47}}, "Si_O_Si_bridges": 41, "oxygens_on_one_Si": 14, "O_O_bonds": 0}, "structure_from_the_learned_potentials": {"cell_angstrom": [10.5, 10.5, 29.0], "elements": "Si Si Si O O O O O Si O O O O O O O O O Si O Si O O O Si O O O O O Si O Si O O Si Si O Si Si Si O O O Si O O O Si O O Si O Si Si O O O O O O O O Si O O O Si Si O Si Si Hf O O Hf Hf O Hf O O O O O O Hf O Hf O Hf Hf O O Hf Hf O O O O Hf O O Hf O O O O Hf Hf Hf O Hf O O O O O Hf O O O O O Hf O Hf Hf O Hf O O O Hf O Hf O O O O O Hf O O O Sc O Y O Sc O Y O O O O Y O Y Sc O O O O Sc", "tags": "10100011001001011011010010101011010110001111011001101101000110010101100012212221222112122222121212221112112111221111212111212122111122222121112111111111111111111111", "positions_angstrom": [[6.324, 9.314, 10.51], [5.356, 6.507, 5.888], [5.673, 1.378, 9.103], [4.18, 5.397, 5.727], [1.628, 4.806, 5.655], [1.114, 8.47, 7.822], [5.013, 1.85, 10.489], [4.968, 4.199, 12.389], [8.049, 5.33, 6.1], [6.78, 2.412, 8.553], [3.425, 1.126, 12.44], [6.089, 2.103, 6.036], [2.906, 4.525, 7.951], [9.582, 5.651, 11.641], [0.042, 10.028, 6.023], [8.243, 3.368, 11.584], [5.264, 6.831, 12.574], [6.75, 5.894, 5.295], [2.943, 5.618, 9.288], [7.722, 8.894, 11.175], [1.043, 8.726, 6.23], [5.528, 8.087, 9.789], [2.514, 9.02, 5.671], [9.442, 9.755, 8.356], [0.431, 0.904, 9.681], [4.476, 9.098, 7.574], [1.286, 5.774, 12.911], [7.927, 3.803, 6.608], [10.101, 2.48, 16.402], [8.487, 1.21, 6.805], [8.326, 4.823, 10.966], [1.708, 1.628, 10.401], [0.017, 8.71, 8.98], [6.859, 5.524, 11.007], [3.513, 2.834, 6.014], [1.997, 1.793, 12.005], [5.704, 3.335, 13.523], [0.571, 7.324, 5.569], [4.574, 1.642, 6.387], [4.758, 7.742, 8.408], [1.196, 4.267, 13.437], [9.678, 1.056, 10.725], [6.425, 10.466, 9.365], [6.96, 4.116, 14.123], [0.358, 5.767, 6.008], [1.888, 4.077, 14.88], [0.749, 9.766, 9.982], [5.62, 6.753, 7.471], [9.351, 6.058, 8.534], [1.558, 5.84, 10.229], [8.851, 4.831, 9.423], [4.083, 9.208, 5.993], [4.207, 5.41, 10.316], [0.583, 6.315, 11.535], [9.804, 0.37, 7.227], [9.715, 7.386, 9.393], [4.896, 7.964, 5.269], [0.142, 5.61, 7.629], [4.504, 1.344, 7.992], [4.668, 2.981, 14.73], [0.347, 7.891, 11.747], [0.369, 1.413, 7.932], [4.37, 0.25, 5.569], [5.304, 5.575, 11.561], [9.456, 5.36, 5.273], [1.154, 8.642, 17.67], [3.315, 7.041, 8.574], [1.472, 9.989, 16.685], [4.954, 1.056, 11.889], [8.207, 6.273, 7.42], [3.06, 4.377, 6.328], [7.349, 2.369, 7.017], [6.651, 7.504, 17.914], [9.939, 5.154, 23.675], [6.442, 7.961, 23.73], [8.236, 10.054, 19.58], [1.193, 9.112, 23.299], [9.941, 10.404, 23.676], [8.19, 3.862, 23.304], [4.656, 3.304, 17.992], [1.191, 7.642, 21.909], [1.189, 5.118, 21.717], [2.94, 5.155, 23.671], [1.242, 3.249, 18.293], [6.575, 8.932, 19.642], [2.941, 1.279, 22.201], [1.344, 0.615, 17.985], [8.193, 9.111, 23.304], [6.438, 2.712, 23.731], [6.44, 1.275, 22.206], [1.19, 3.862, 23.299], [8.188, 2.391, 21.917], [2.884, 8.903, 19.757], [2.942, 6.529, 22.201], [8.102, 4.861, 19.56], [4.699, 10.368, 21.718], [6.451, 0.924, 20.043], [2.942, 7.965, 23.726], [4.696, 5.119, 21.719], [4.691, 3.862, 23.301], [8.143, 3.464, 17.949], [2.961, 6.261, 20.051], [1.208, 10.04, 19.719], [8.192, 7.642, 21.915], [6.328, 9.842, 15.065], [8.612, 8.891, 13.854], [8.19, 5.115, 21.721], [2.932, 7.382, 18.356], [9.945, 7.402, 18.416], [2.955, 2.139, 18.453], [4.694, 7.643, 21.913], [9.939, 1.276, 22.204], [2.908, 0.918, 20.082], [8.373, 8.708, 17.801], [8.37, 6.166, 18.013], [6.345, 6.223, 19.712], [8.19, 10.366, 21.721], [6.471, 2.147, 18.345], [6.44, 5.152, 23.678], [10.062, 0.978, 20.041], [4.714, 8.356, 18.119], [8.278, 0.921, 18.152], [1.189, 10.368, 21.717], [9.88, 2.307, 18.388], [9.944, 7.964, 23.727], [4.784, 9.902, 19.581], [4.695, 9.112, 23.302], [1.189, 2.391, 21.91], [1.197, 4.777, 19.644], [6.598, 1.891, 16.341], [3.0, 3.7, 19.907], [9.915, 6.273, 20.087], [6.442, 6.526, 22.205], [4.692, 2.393, 21.912], [9.94, 6.527, 22.203], [6.441, 10.402, 23.68], [2.942, 10.405, 23.669], [2.799, 2.111, 16.371], [2.939, 2.715, 23.725], [0.302, 10.436, 15.688], [4.67, 4.818, 19.525], [9.855, 3.777, 19.822], [9.941, 2.714, 23.728], [10.005, 8.904, 19.796], [8.319, 10.266, 15.247], [6.426, 7.098, 16.034], [6.515, 7.905, 14.019], [10.257, 3.536, 13.763], [9.46, 9.206, 12.045], [5.404, 9.996, 11.719], [8.208, 3.155, 15.519], [2.945, 9.844, 16.11], [1.136, 6.169, 18.124], [4.728, 0.746, 18.067], [4.049, 5.785, 17.751], [4.742, 0.777, 15.697], [5.93, 1.78, 12.96], [3.635, 4.192, 16.077], [9.39, 2.12, 12.473], [1.972, 3.393, 12.287], [0.867, 1.202, 13.027], [6.408, 3.688, 19.786], [8.614, 1.365, 14.18], [0.954, 1.984, 15.121]]}, "structure_after_r2SCAN": {"cell_angstrom": [10.5, 10.5, 29.0], "elements": "Si Si Si O O O O O Si O O O O O O O O O Si O Si O O O Si O O O O O Si O Si O O Si Si O Si Si Si O O O Si O O O Si O O Si O Si Si O O O O O O O O Si O O O Si Si O Si Si Hf O O Hf Hf O Hf O O O O O O Hf O Hf O Hf Hf O O Hf Hf O O O O Hf O O Hf O O O O Hf Hf Hf O Hf O O O O O Hf O O O O O Hf O Hf Hf O Hf O O O Hf O Hf O O O O O Hf O O O Sc O Y O Sc O Y O O O O Y O Y Sc O O O O Sc", "tags": "10100011001001011011010010101011010110001111011001101101000110010101100012212221222112122222121212221112112111221111212111212122111122222121112111111111111111111111", "positions_angstrom": [[6.392, 9.273, 10.479], [5.356, 6.507, 5.888], [5.698, 1.343, 9.076], [4.18, 5.397, 5.727], [1.628, 4.806, 5.655], [1.114, 8.47, 7.822], [5.027, 1.792, 10.467], [5.14, 4.04, 12.277], [8.049, 5.33, 6.1], [6.78, 2.412, 8.553], [3.492, 1.075, 12.452], [6.089, 2.103, 6.036], [2.906, 4.525, 7.951], [9.624, 5.54, 11.617], [0.042, 10.028, 6.023], [8.126, 3.311, 11.479], [5.212, 6.667, 12.564], [6.75, 5.894, 5.295], [2.969, 5.594, 9.267], [7.779, 8.896, 11.21], [1.043, 8.726, 6.23], [5.586, 8.05, 9.766], [2.514, 9.02, 5.671], [9.442, 9.755, 8.356], [0.546, 0.902, 9.564], [4.476, 9.098, 7.574], [1.321, 5.58, 12.907], [7.927, 3.803, 6.608], [10.356, 1.864, 16.052], [8.487, 1.21, 6.805], [8.336, 4.776, 10.916], [1.947, 1.435, 10.219], [0.017, 8.71, 8.98], [6.918, 5.574, 11.0], [3.513, 2.834, 6.014], [2.082, 1.644, 11.818], [5.908, 3.204, 13.407], [0.571, 7.324, 5.569], [4.574, 1.642, 6.387], [4.758, 7.742, 8.408], [1.189, 4.032, 13.304], [9.795, 1.319, 10.46], [6.484, 10.446, 9.347], [7.202, 3.914, 13.997], [0.358, 5.767, 6.008], [1.942, 3.634, 14.67], [0.688, 9.75, 10.03], [5.62, 6.753, 7.471], [9.351, 6.058, 8.534], [1.599, 5.766, 10.222], [8.862, 4.804, 9.386], [4.083, 9.208, 5.993], [4.25, 5.337, 10.267], [0.64, 6.192, 11.537], [9.804, 0.37, 7.227], [9.724, 7.378, 9.403], [4.896, 7.964, 5.269], [0.142, 5.61, 7.629], [4.504, 1.344, 7.992], [4.923, 2.873, 14.654], [0.442, 7.762, 11.786], [0.369, 1.413, 7.932], [4.37, 0.25, 5.569], [5.341, 5.474, 11.499], [9.456, 5.36, 5.273], [1.56, 8.105, 17.296], [3.315, 7.041, 8.574], [1.948, 9.461, 16.336], [5.001, 0.959, 11.83], [8.207, 6.273, 7.42], [3.06, 4.377, 6.328], [7.349, 2.369, 7.017], [7.029, 6.961, 17.643], [10.321, 4.562, 23.314], [6.825, 7.369, 23.37], [8.624, 9.483, 19.208], [1.575, 8.52, 22.939], [10.323, 9.812, 23.315], [8.572, 3.269, 22.943], [4.991, 2.769, 17.646], [1.573, 7.05, 21.548], [1.572, 4.526, 21.356], [3.322, 4.562, 23.31], [1.602, 2.725, 17.902], [6.951, 8.392, 19.34], [3.323, 0.686, 21.84], [1.718, 0.067, 17.652], [8.575, 8.519, 22.943], [6.82, 2.119, 23.37], [6.822, 0.683, 21.845], [1.572, 3.27, 22.938], [8.571, 1.798, 21.557], [3.25, 8.351, 19.439], [3.324, 5.936, 21.84], [8.478, 4.289, 19.206], [5.081, 9.775, 21.357], [6.845, 0.374, 19.678], [3.324, 7.372, 23.365], [5.078, 4.526, 21.358], [5.073, 3.27, 22.94], [8.504, 2.906, 17.621], [3.333, 5.704, 19.707], [1.574, 9.469, 19.358], [8.574, 7.049, 21.554], [6.426, 9.475, 14.777], [8.787, 8.606, 13.856], [8.572, 4.523, 21.36], [3.318, 6.874, 18.03], [10.331, 6.838, 18.034], [3.32, 1.577, 18.116], [5.076, 7.05, 21.552], [10.321, 0.684, 21.843], [3.283, 0.358, 19.735], [8.745, 8.142, 17.525], [8.748, 5.594, 17.664], [6.734, 5.649, 19.428], [8.572, 9.774, 21.36], [6.808, 1.6, 17.982], [6.822, 4.56, 23.317], [10.415, 0.398, 19.671], [5.1, 7.824, 17.847], [8.626, 0.328, 17.736], [1.571, 9.775, 21.356], [10.235, 1.737, 18.022], [10.326, 7.371, 23.366], [5.156, 9.368, 19.225], [5.077, 8.52, 22.941], [1.571, 1.799, 21.549], [1.557, 4.226, 19.277], [6.997, 1.363, 15.962], [3.354, 3.14, 19.548], [10.322, 5.699, 19.709], [6.824, 5.933, 21.844], [5.074, 1.8, 21.551], [10.322, 5.935, 21.842], [6.824, 9.81, 23.319], [3.324, 9.812, 23.309], [3.063, 1.596, 16.024], [3.321, 2.122, 23.364], [0.88, 9.95, 15.269], [5.038, 4.26, 19.178], [10.23, 3.201, 19.47], [10.323, 2.121, 23.368], [10.405, 8.315, 19.437], [8.268, 10.119, 15.102], [6.774, 6.69, 15.781], [6.742, 7.56, 13.813], [10.202, 3.418, 13.582], [9.584, 9.082, 12.144], [5.393, 9.904, 11.644], [8.564, 2.879, 15.213], [3.456, 9.332, 15.88], [1.546, 5.605, 17.738], [5.091, 0.246, 17.728], [4.457, 5.29, 17.444], [4.986, 0.49, 15.279], [6.03, 1.603, 12.908], [3.64, 3.807, 15.919], [9.398, 2.067, 12.215], [1.905, 3.239, 12.062], [0.928, 0.987, 12.764], [6.773, 3.122, 19.427], [8.773, 1.024, 13.83], [1.271, 1.415, 14.813]]}, "run_times": ["melt and quench of 2 cells with the learned potential PET-MAD, 64 runs (164 atoms): 2,066 to 5,312 s each on 4 vCPUs (AMD EPYC, Intel Xeon).", "r²SCAN relaxation, 128 runs (164 atoms): 88 to 698 s each on 16 vCPUs (AMD EPYC, Intel Xeon).", "HSE06 single point, 4 runs (164 atoms): 453 to 908 s each on 16 vCPUs (AMD EPYC, Intel Xeon)."]}